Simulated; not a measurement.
{"formula": "Tl4PuS4", "space_group": "C2/m", "property": "magnetic ground state among collinear orders", "method": {"name": "r²SCAN+rVV10", "program": "dft", "known_error": "On compounds of Ce, Yb and the actinides in our tests, it told rightly whether a magnet has a net moment or is an antiferromagnet in 29 of 41, and gave moments to 30 of 43 that have no magnetic order."}, "notes": ["The moments are spins alone, and a site's is that within a sphere whose radius is about 0.4 of its atom's shortest bond.", "A label such as S1 counts that element's sites, in the structure's order.", "The values with spin–orbit coupling rest on a further run, with no atom moved and the spins started along c. All the others leave it out. A small change in an actinide's spin doesn't show that the coupling matters little.", "A partly filled 5f shell has several states in r²SCAN, and a calculation can end in one that is up to 0.1 eV per atom above the lowest, with another gap and another ranking of the magnetic orders.", "The moments on plutonium are the spins alone, without the orbital moment, which opposes the spin and is usually as large or larger. The real moments on plutonium, and their order, may be quite different, or they may vanish. With five 5f electrons plutonium's real moment is about 1 μB at most, and with six it is zero, so a larger spin here doesn't mean a larger real moment.", "r²SCAN puts the filled 5f levels of plutonium too high and the empty ones too low, so the real gap may be much wider than r²SCAN's."], "caution": "Some of these results are doubtful; see the notes after them.", "structure": {"cell": {"a": 13.732, "b": 4.098, "c": 10.335, "beta": 121.5}, "sites": [["Tl", "4i", 0.1897, 0, 0.7637], ["Tl", "4i", 0.4182, 0, 0.601], ["Pu", "2a", 0, 0, 0], ["S", "4i", 0.1703, 0, 0.2896], ["S", "4i", 0.3969, 0, 0.0568]], "relaxed_in": "r²SCAN+rVV10", "starting_structure": "a calculated one from the Alexandria database"}, "values": {"magnetic_order": "ferromagnetic", "kind_of_order_is_decided_in_this_method": false, "net_moment_μB_per_formula_unit": 4.0, "magnetisation_T": 0.19, "site_moments_μB": {"Pu": 4.06, "S1": -0.07, "S2": -0.08}, "with_spin_orbit": {"sizes_of_spin_moments_μB": {"Pu": 3.85}, "net_spin_moment_μB_per_formula_unit": 3.87}, "without_it_on_the_same_k_points": {"sizes_of_spin_moments_μB": {"Pu": 4.06}, "net_spin_moment_μB_per_formula_unit": 4.0}, "list_of_orders": [{"order": "parallel spins", "energy_meV_per_magnetic_atom": 0}, {"order": "spins opposed in none of the Pu–Pu pairs at 4.10 Å, none at 7.17 Å and all at 9.17 Å", "energy_meV_per_magnetic_atom": 0.6}, {"order": "spins opposed in none of the Pu–Pu pairs at 4.10 Å, all at 7.17 Å and none at 9.17 Å", "energy_meV_per_magnetic_atom": 1.1}, {"order": "spins opposed in none of the Pu–Pu pairs at 4.10 Å, all at 7.17 Å and all at 9.17 Å", "energy_meV_per_magnetic_atom": 1.9}, {"order": "spins opposed in all of the Pu–Pu pairs at 4.10 Å, half at 7.17 Å and half at 9.17 Å", "energy_meV_per_magnetic_atom": 5.7}]}, "ground_state": {"method": "r²SCAN+rVV10", "program": "dft", "energy_above_hull_meV_per_atom": 0}, "notes_on_the_results": {"notes": ["By their coarse meshes of k-points, the list's energies can be several meV off.", "The magnetic order is undecided, since the lowest states are too close to rank with confidence. One of them has opposed spins and no net moment, and the values are for another.", "This is the lowest state found from six collinear starts. The list's distances and energies, per Pu, are from rougher runs with fewer k-points, on the structure relaxed from parallel spins. With the full k-points, and relaxed only where that promised a gain, the best other state lies 0.6 meV per Pu higher. In the rougher runs, an opposed order at +1.1 meV per Pu has a gap in r²SCAN+rVV10 that is 0.10 eV wider than parallel spins'. The list leaves out further states, from +4.2 up."]}}